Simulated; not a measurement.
{"film": "amorphous TeO₂", "guest": "Li", "method": "Plane-wave PAW DFT in our DFT code, at Γ, in fixed periodic cells with one added atom of the guest. Many starts were proposed by a learned potential, and r²SCAN found every structure here, with a cutoff of 330 eV, coarse grids and a held total spin. Energies are single points at those structures, with a free spin and the program's search for lower electronic states, in r²SCAN, r²SCAN+rVV10 and PBEsol at 570 eV, and in HSE06 and DD-PBE0 at 510 eV. (The cutoffs are smooth, and the program's warnings quote their upper ends, 10% higher.) Another method may prefer another site, spin or path than r²SCAN's. DD-PBE0 is PBE0 with 1/ε∞ of exact exchange, here 0.22. A full shell with a wide gap was tested for a magnetic state only in r²SCAN. There is no spin–orbit coupling, and no thermal or zero-point term. A cell's highest filled and lowest empty Kohn–Sham levels are given where they lie at the guest, shifted for its images, which can put them outside the gap.", "cells": "The film is modelled by 6 periodic cells, with no surface, which were chosen from 8 for a low energy and a wide gap. First the learned potential PET-MAD-S 1.6 quenched them from the melt at a median rate of about 50 K/ps, with springs to keep hot anions from pairing. r²SCAN, in an earlier build of our DFT code, then aged each by keeping whichever of over 100 local disturbances lowered it, and r²SCAN+rVV10 relaxed it to zero stress. This record uses 2 of them.", "check_against_measurements": "We found no measured energy of solution or charge level to check these against. Ten ions' bonds in silica, two silicate glasses and As₂Se₃ were a mean of 3.7% from those in X-ray absorption, and mostly too long, which missed our mark of 3%. The measured ions have compensating charges nearby, which these lack, and six are in a glass of another composition.", "known_errors": "Cells scatter by a median 0.14 eV, and in 10 trials another seed's first search moved the stablest energy by a mean of 0.15 eV (each about 6% of a typical one), and at worst by 0.65 eV. In cells four times as large, 9 energies at charge +1 moved by a mean of 0.02 eV (about 1%), 16 at +2 by 0.10 eV (2%), and 10 at higher charges by 0.25 eV (5%), and at worst by 0.53 eV. About a tenth of charged sites have a potential that is centred away from the guest, and can be further off. VASP's r²SCAN, at the same structures, differed from 21 energies of solution by a mean of 0.04 eV (1.5%). A search twice as hard found a site over 0.1 eV lower for 16 of 81 charges, and ended that much higher for 3. Real films have rarer and deeper sites, and other defects, than a few small cells do, and their density may differ.", "film_alone": {"atoms_in_a_cell": {"O": 68, "Te": 34}, "density_g_per_cm3": 5.61, "r²SCAN_permittivity_at_Γ_as_a_median_of_three_cells": {"static": 24.56, "optical": 4.49}, "gap_at_Γ_eV": {"r²SCAN": 3.12, "r²SCAN+rVV10": 3.09, "PBEsol": 2.74, "HSE06": 3.91, "DD-PBE0": 4.42}}, "definitions": "An energy of solution is that of moving one atom from its own crystal (bcc Li, relaxed in each semilocal method on a dense mesh), or from the vacuum, to the lowest site found in a cell. Any electrons go to or from the middle of that method's gap. A real contact sets another Fermi level, and each eV higher adds the charge × 1 eV, so a negative energy needn't mean that the metal dissolves. A charge is the whole cell's, and needn't be the guest's oxidation state. Its images are corrected by Kumagai and Oba's scheme. Charges from 0 to +1 were tried. A learned potential relaxed over 100 starts in a cell, in its voids and its bonds, and at each charge r²SCAN relaxed the lowest few and some others. The guest replaces no atom, so a slow reaction with the film could end lower. A charge has values only if r²SCAN leaves no loose electron, hole or spin in the film in at least half of the cells, though the film's own bonds may take up or give a pair of electrons. A level under 0 or over the gap lies in a band. Two of the film's atoms count as bonded up to 0.33 Å over their covalent radii's sum, unless both are Si, Ge, B or P and they share two or more N, O or C neighbours. A bond is listed as broken or made only if their distance also changes by over 0.5 Å, and a metal's contacts with metals, Si or Ge aren't listed.", "stablest_charge_at_mid-gap": {"r²SCAN": "+1", "r²SCAN+rVV10": "+1", "PBEsol": "+1", "HSE06": "+1", "DD-PBE0": "+1"}, "its_mean_energy_of_solution_eV": {"from_its_crystal": {"r²SCAN": -2.86, "r²SCAN+rVV10": -2.93, "PBEsol": -2.8}, "from_the_free_atom": {"r²SCAN": -4.43, "r²SCAN+rVV10": -4.55, "PBEsol": -4.48, "HSE06": -4.46, "DD-PBE0": -4.44}}, "references'_moments_μB": {"the_free_atom": 1.0}, "methods_agree_on": {"the_sign_from_its_crystal": true, "the_sign_from_the_free_atom": true}, "by_charge": {"+1": {"mean_from_its_crystal_eV": {"r²SCAN": -2.86, "r²SCAN+rVV10": -2.93, "PBEsol": -2.8}, "mean_from_the_free_atom_eV": {"r²SCAN": -4.43, "r²SCAN+rVV10": -4.55, "PBEsol": -4.48, "HSE06": -4.46, "DD-PBE0": -4.44}, "r²SCAN_lowest_sites": {"cell 1": {"from_its_crystal_eV": -2.92, "charge_correction_in_that_eV": 0.04, "film's_bonds_changed": {"broken": {"Te–O": 1}, "made": {"Te–O": 1}}, "neighbours_Å": "O 1.83, O 1.91, O 1.94, O 2.07, Te 3.15", "guest's_Bader_charge_e": 0.9, "cell's_moment_μB": 0, "atoms_within_3.6_Å_of_the_guest_xyz": "O -1.58 -0.67 -0.64; O -0.35 1.84 0.35; O 1.56 0.07 1.16; O 0.48 0.64 -1.91; O 1.05 -1.81 -2.24; Te 0.14 2.56 -1.70; Te 1.04 2.63 1.37; Te -1.07 0.52 2.91; O 1.74 -2.59 0.66; Te -0.44 -0.75 -3.08; Te 2.63 -1.02 -1.57; O 1.70 2.87 -0.64; Te -2.99 -1.62 -0.01; Te 2.41 -1.32 2.02; O -0.58 -2.88 1.87"}, "cell 2": {"from_its_crystal_eV": -2.8, "charge_correction_in_that_eV": 0.04, "film's_bonds_changed": {"broken": {"Te–O": 4}, "made": {"Te–O": 3}}, "neighbours_Å": "O 1.86, O 1.93, O 1.95, O 1.99", "guest's_Bader_charge_e": 0.89, "cell's_moment_μB": 0, "atoms_within_3.6_Å_of_the_guest_xyz": "O 1.51 -0.03 1.09; O -0.38 -0.03 -1.89; O -1.27 1.30 0.70; O -0.94 -1.73 0.30; Te -2.73 0.58 -0.90; O 2.35 -0.40 -1.84; O 1.36 2.02 -1.79; Te 0.48 -2.91 -0.85; Te 2.69 1.34 0.82; Te -1.06 1.47 2.53; Te 1.00 0.31 -3.03; O 1.21 2.56 1.68; O 0.34 -1.68 2.83; Te -1.50 -2.18 2.04; O -2.01 -0.49 2.64; O -2.14 2.25 -1.61"}}}}, "charges_with_no_value": {"0": "In r²SCAN an electron lies in the film, away from the guest, in most or all of the cells."}, "run_times": ["the guest's starting places, by geometry alone, 2 runs: 15 to 18 s each on 4 vCPUs (Intel Xeon).", "relaxations with a learned potential, and not DFT, 8 runs (103 atoms): 8 to 19 s each on one shared H100.", "relaxations at each charge, in r²SCAN at the searches' cutoff, in our DFT code, 2 runs (103 atoms): 729 to 1,068 s each on 8 vCPUs (AMD EPYC).", "single points in r²SCAN, then r²SCAN+rVV10, then PBEsol, with the search for lower states, in our DFT code, 4 runs (102 to 103 atoms): 82 to 100 s each on 8 vCPUs (AMD EPYC, AMD EPYC 9755).", "single points in HSE06, then DD-PBE0, with the search for lower states, in our DFT code, 2 runs (102 atoms): 13 to 18 s each on one H200.", "single points in HSE06, then DD-PBE0, with the search for lower states, in our DFT code, 2 runs (103 atoms): 15 s each on one H100.", "relaxations of the film with the guest taken out, in r²SCAN at the searches' cutoff, in our DFT code, 2 runs (102 atoms): 87 to 88 s each on 4 vCPUs (AMD EPYC, AMD EPYC 9755).", "single points in r²SCAN, with the search for lower states, in our DFT code, 2 runs (102 atoms): 76 to 245 s each on 8 vCPUs (AMD EPYC 9755, Intel Xeon).", "relaxations at each charge, in r²SCAN at the searches' cutoff, in our DFT code: 1 s on 4 vCPUs (AMD EPYC 9755).", "the free atom in r²SCAN, in our DFT code (1 atoms): 29 s on 8 vCPUs (AMD EPYC).", "the free atom in r²SCAN+rVV10, in our DFT code (1 atoms): 35 s on 8 vCPUs (AMD EPYC).", "the free atom in PBEsol, in our DFT code (1 atoms): 17 s on 8 vCPUs (AMD EPYC).", "the free atom in HSE06, in our DFT code (1 atoms): 22 s on 8 vCPUs (AMD EPYC).", "the free atom in DD-PBE0, in our DFT code (1 atoms): 24 s on 8 vCPUs (AMD EPYC).", "the guest's own crystal, relaxed in r²SCAN, in our DFT code (1 atoms): 8 s on 8 vCPUs (AMD EPYC).", "the guest's own crystal, relaxed in r²SCAN+rVV10, in our DFT code (1 atoms): 10 s on 8 vCPUs (AMD EPYC).", "the guest's own crystal, relaxed in PBEsol, in our DFT code (1 atoms): 7 s on 8 vCPUs (AMD EPYC)."]}